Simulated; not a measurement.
{"formula": "Ba2MgO2Cl2", "space_group": "I4/mmm", "property": "electric field gradients and quadrupole couplings", "method": {"name": "r²SCAN", "program": "dft", "known_error": "In our tests on 74 crystals, 83 quadrupole couplings of various elements lay typically 10% from the measured ones, and within 25% four times in five, though small ones can be far off."}, "notes": ["The gradients are for atoms at rest. Vzz is the tensor's principal value of largest size. A coupling is the size of eQVzz/h, for the isotope's tabulated quadrupole moment Q (Stone, IAEA, INDC(NDS)-0833, 2021).", "The remaining notes are on the crystal's structure and ground state.", "The gap in r²SCAN is typically 20 to 30% too narrow, by our tests."], "structure": {"cell": {"a": 4.239, "c": 15.884}, "sites": [["Ba", "4e", 0, 0, 0.3907], ["Mg", "2a", 0, 0, 0], ["O", "4c", 0, 0.5, 0], ["Cl", "4e", 0, 0, 0.1773]], "relaxed_in": "r²SCAN", "starting_structure": "a calculated one from the Alexandria database"}, "values": {"sites": {"Ba": {"Vzz_1e21_V_per_m2": 0.53, "asymmetry": 0.0, "isotope": "137Ba", "quadrupole_coupling_size_MHz": 3.04, "highest_NQR_line_MHz": 1.52}, "Mg": {"Vzz_1e21_V_per_m2": 4.14, "asymmetry": 0.0, "isotope": "25Mg", "quadrupole_coupling_size_MHz": 19.9, "highest_NQR_line_MHz": 5.98}, "O": {"Vzz_1e21_V_per_m2": -2.34, "asymmetry": 0.72, "isotope": "17O", "quadrupole_coupling_size_MHz": 1.45, "highest_NQR_line_MHz": 0.402}, "Cl": {"Vzz_1e21_V_per_m2": 1.94, "asymmetry": 0.0, "Vzz_axis": "along c (towards a neighbouring Mg)", "isotope": "35Cl", "quadrupole_coupling_size_MHz": 3.83, "highest_NQR_line_MHz": 1.91}}}, "ground_state": {"method": "r²SCAN", "program": "dft", "energy_above_hull_meV_per_atom": 52, "magnetic_order": "none"}, "notes_on_the_results": {"notes": ["By Löwdin's projections, Cl's p orbital along the axis of Vzz holds 1.83 electrons, and the two across it 1.83 each on average. These counts move charge from anions to cations, so they compare only between sites with like neighbours, and to about 0.03 electron. In our tests an imbalance of under 0.2 electron followed the gradient poorly."]}, "run_times": {"this_property": ["r²SCAN single point with electric field gradients (7 atoms, 400 k-points): 10 s on 4 vCPUs (Intel Xeon).", "r²SCAN single point (7 atoms, 400 k-points): 6 s on 4 vCPUs (AMD EPYC).", "Together these used 64 vCPU-seconds."]}}